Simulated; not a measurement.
{"formula": "BaPt4B4", "space_group": "I4/m", "property": "Bader charges", "method": {"name": "r²SCAN, with Bader's analysis of the density", "program": "our DFT code", "known_error": "In our tests on over 100 crystals, our DFT code's and VASP's mean charges of an element differed by 0.01 e in the median, and by about 0.3 e at most, in perchlorates, where our DFT code's match a calculation with all the electrons."}, "notes": ["A Bader charge is not an oxidation state: in a salt it's usually smaller, and in an alloy it also counts how the atoms share the space.", "Our own script averages the atoms' charges, and gives any maximum of the density on a bond between two like atoms of a non-metal or metalloid to those atoms.", "Electrons between the atoms, as in an electride, count as an atom's unless the density has a maximum there.", "The values leave out spin–orbit coupling."], "structure": {"cell": {"a": 8.499, "c": 3.534}, "sites": [["Ba", "2a", 0, 0, 0], ["Pt", "8h", 0.166, 0.4162, 0], ["B", "8h", 0.2249, 0.6759, 0]], "relaxed_in": "r²SCAN", "starting_structure": "a calculated one from the Alexandria database"}, "values": {"mean_charges_e": {"Ba": 1.33, "Pt": -0.75, "B": 0.42}, "mean_basin_volumes_Å3": {"Ba": 22.4, "Pt": 19.0, "B": 7.3}}, "ground_state": {"method": "r²SCAN", "program": "our DFT code", "energy_above_hull_meV_per_atom": 77, "magnetic_order": "none"}, "run_times": {"this_property": ["Our DFT code, r²SCAN single point with Bader charges (9 atoms, 648 k-points): 25 s on 4 vCPUs (Intel Xeon)."]}}